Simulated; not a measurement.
{"series": "Core levels after adsorption of BF3 on Si(100)", "what_changes": "how the surface is ended", "about": "These values are gathered from the members' own records, and the series may have further members that aren't given here. A pair of members is compared in the methods that have both. The methods disagree on it if two put it in opposite orders, each by more than any stated margin, and it's otherwise too close to tell if one is within that margin. Signs are counted likewise. A percentage is null where the mean size is within the margin. Agreement between methods doesn't show that they're right.", "quantities": [{"quantity": "B 1s binding energy from the clean face's vacuum level, in eV", "methods_and_checks": ["Plane-wave PAW DFT in VASP 6.6.1, as the difference of total energies with and without a core hole, corrected on a surface for the hole's periodic images. Each functional takes the same structure, which r²SCAN+rVV10 in our DFT code relaxed, mostly from a learned potential's proposal. Each element's binding energies are tied to one measured line, so the functionals' agreement on their size shows little, and it's their changes between members that test them. The runs have a frozen core, and on our test molecules r²SCAN's 2p shifts of Al, Si, P and S were on average 6 to 7% larger than all-electron PySCF's, by up to 0.6 eV, and some metals' were off by as large a share or more. A small shift whose initial- and final-state parts nearly cancel can be off by a larger one. A member with unlike atoms of an element gives the sort that its note names. Unless the quantity names an element, that atom can be of another element from one member to the next, as the one that binds comes first. Outside metals each face has its own zero, its vacuum level, so a change of binding energy between faces includes that of their potentials, and spectra wouldn't show it as it stands. Members can differ in their site and coverage, and their own records have the known errors."], "members": [{"member": "Si(100)-(2×1), with one NH₂ and one H on each dimer, and every NH₂ on the same side of the row", "note": "1s of B in BF3, bonded to 3 F, and to N of the surface; its sort is unchecked against measurements", "r²SCAN": 198.1, "HSE06": 197.98, "PBEsol": 197.97}, {"member": "Si(100)-(2×1), with one OH and one H on each dimer, and every OH on the same side of the row", "note": "1s of B in BF3, bonded to 3 F, and to O of the surface; its sort is unchecked against measurements", "r²SCAN": 199.08, "HSE06": 198.98, "PBEsol": 198.9}], "agreement": {"margin": 0.1, "all methods": {"on_each_member's_sign": {"agree": 2, "disagree": 0}, "on_each_pair's_order": {"agree": 1, "disagree": 0}}, "HSE06 against r²SCAN": {"on_each_member's_sign": {"agree": 2, "disagree": 0}, "on_each_pair's_order": {"agree": 1, "disagree": 0}, "mean_difference": -0.11, "mean_absolute_difference_as_percent_of_the_mean_size": 0.1, "mean_absolute_difference_in_changes_between_members_as_percent_of_their_mean_size": 2.0}, "PBEsol against r²SCAN": {"on_each_member's_sign": {"agree": 2, "disagree": 0}, "on_each_pair's_order": {"agree": 1, "disagree": 0}, "mean_difference": -0.155, "mean_absolute_difference_as_percent_of_the_mean_size": 0.1, "mean_absolute_difference_in_changes_between_members_as_percent_of_their_mean_size": 5.1}}}, {"quantity": "shift from free BF3's B bonded to 3 F, in eV", "methods_and_checks": ["Plane-wave PAW DFT in VASP 6.6.1, as the difference of total energies with and without a core hole, corrected on a surface for the hole's periodic images. Each functional takes the same structure, which r²SCAN+rVV10 in our DFT code relaxed, mostly from a learned potential's proposal. Each element's binding energies are tied to one measured line, so the functionals' agreement on their size shows little, and it's their changes between members that test them. The runs have a frozen core, and on our test molecules r²SCAN's 2p shifts of Al, Si, P and S were on average 6 to 7% larger than all-electron PySCF's, by up to 0.6 eV, and some metals' were off by as large a share or more. A small shift whose initial- and final-state parts nearly cancel can be off by a larger one. A member with unlike atoms of an element gives the sort that its note names. Unless the quantity names an element, that atom can be of another element from one member to the next, as the one that binds comes first. Outside metals each face has its own zero, its vacuum level, so a change of binding energy between faces includes that of their potentials, and spectra wouldn't show it as it stands. Members can differ in their site and coverage, and their own records have the known errors."], "members": [{"member": "Si(100)-(2×1), with one NH₂ and one H on each dimer, and every NH₂ on the same side of the row", "note": "1s of B in BF3, bonded to 3 F, and to N of the surface; counted from free BF3's B bonded to 3 F; its sort is unchecked against measurements", "r²SCAN": -4.81, "HSE06": -4.88, "PBEsol": -4.78}, {"member": "Si(100)-(2×1), with one OH and one H on each dimer, and every OH on the same side of the row", "note": "1s of B in BF3, bonded to 3 F, and to O of the surface; counted from free BF3's B bonded to 3 F; its sort is unchecked against measurements", "r²SCAN": -3.83, "HSE06": -3.88, "PBEsol": -3.85}], "agreement": {"margin": 0.1, "all methods": {"on_each_member's_sign": {"agree": 2, "disagree": 0}, "on_each_pair's_order": {"agree": 1, "disagree": 0}}, "HSE06 against r²SCAN": {"on_each_member's_sign": {"agree": 2, "disagree": 0}, "on_each_pair's_order": {"agree": 1, "disagree": 0}, "mean_difference": -0.06, "mean_absolute_difference_as_percent_of_the_mean_size": 1.4, "mean_absolute_difference_in_changes_between_members_as_percent_of_their_mean_size": 2.0}, "PBEsol against r²SCAN": {"on_each_member's_sign": {"agree": 2, "disagree": 0}, "on_each_pair's_order": {"agree": 1, "disagree": 0}, "mean_difference": 0.005, "mean_absolute_difference_as_percent_of_the_mean_size": 0.6, "mean_absolute_difference_in_changes_between_members_as_percent_of_their_mean_size": 5.1}}}, {"quantity": "F 1s binding energy from the clean face's vacuum level, in eV", "methods_and_checks": ["Plane-wave PAW DFT in VASP 6.6.1, as the difference of total energies with and without a core hole, corrected on a surface for the hole's periodic images. Each functional takes the same structure, which r²SCAN+rVV10 in our DFT code relaxed, mostly from a learned potential's proposal. Each element's binding energies are tied to one measured line, so the functionals' agreement on their size shows little, and it's their changes between members that test them. The runs have a frozen core, and on our test molecules r²SCAN's 2p shifts of Al, Si, P and S were on average 6 to 7% larger than all-electron PySCF's, by up to 0.6 eV, and some metals' were off by as large a share or more. A small shift whose initial- and final-state parts nearly cancel can be off by a larger one. A member with unlike atoms of an element gives the sort that its note names. Unless the quantity names an element, that atom can be of another element from one member to the next, as the one that binds comes first. Outside metals each face has its own zero, its vacuum level, so a change of binding energy between faces includes that of their potentials, and spectra wouldn't show it as it stands. Members can differ in their site and coverage, and their own records have the known errors."], "members": [{"member": "Si(100)-(2×1), with one NH₂ and one H on each dimer, and every NH₂ on the same side of the row", "note": "1s of F in BF3, bonded to B; its sort is unchecked against measurements", "r²SCAN": 690.08, "HSE06": 690.02, "PBEsol": 690.01}, {"member": "Si(100)-(2×1), with one OH and one H on each dimer, and every OH on the same side of the row", "note": "1s of F in BF3, bonded to B; its sort is unchecked against measurements", "r²SCAN": 690.47, "HSE06": 690.43, "PBEsol": 690.39}], "agreement": {"margin": 0.1, "all methods": {"on_each_member's_sign": {"agree": 2, "disagree": 0}, "on_each_pair's_order": {"agree": 1, "disagree": 0}}, "HSE06 against r²SCAN": {"on_each_member's_sign": {"agree": 2, "disagree": 0}, "on_each_pair's_order": {"agree": 1, "disagree": 0}, "mean_difference": -0.05, "mean_absolute_difference_as_percent_of_the_mean_size": 0.0, "mean_absolute_difference_in_changes_between_members_as_percent_of_their_mean_size": 5.1}, "PBEsol against r²SCAN": {"on_each_member's_sign": {"agree": 2, "disagree": 0}, "on_each_pair's_order": {"agree": 1, "disagree": 0}, "mean_difference": -0.075, "mean_absolute_difference_as_percent_of_the_mean_size": 0.0, "mean_absolute_difference_in_changes_between_members_as_percent_of_their_mean_size": 2.6}}}, {"quantity": "shift from free BF3's F bonded to B, in eV", "methods_and_checks": ["Plane-wave PAW DFT in VASP 6.6.1, as the difference of total energies with and without a core hole, corrected on a surface for the hole's periodic images. Each functional takes the same structure, which r²SCAN+rVV10 in our DFT code relaxed, mostly from a learned potential's proposal. Each element's binding energies are tied to one measured line, so the functionals' agreement on their size shows little, and it's their changes between members that test them. The runs have a frozen core, and on our test molecules r²SCAN's 2p shifts of Al, Si, P and S were on average 6 to 7% larger than all-electron PySCF's, by up to 0.6 eV, and some metals' were off by as large a share or more. A small shift whose initial- and final-state parts nearly cancel can be off by a larger one. A member with unlike atoms of an element gives the sort that its note names. Unless the quantity names an element, that atom can be of another element from one member to the next, as the one that binds comes first. Outside metals each face has its own zero, its vacuum level, so a change of binding energy between faces includes that of their potentials, and spectra wouldn't show it as it stands. Members can differ in their site and coverage, and their own records have the known errors."], "members": [{"member": "Si(100)-(2×1), with one NH₂ and one H on each dimer, and every NH₂ on the same side of the row", "note": "1s of F in BF3, bonded to B; counted from free BF3's F bonded to B; its sort is unchecked against measurements", "r²SCAN": -4.73, "HSE06": -4.79, "PBEsol": -4.78}, {"member": "Si(100)-(2×1), with one OH and one H on each dimer, and every OH on the same side of the row", "note": "1s of F in BF3, bonded to B; counted from free BF3's F bonded to B; its sort is unchecked against measurements", "r²SCAN": -4.34, "HSE06": -4.38, "PBEsol": -4.4}], "agreement": {"margin": 0.1, "all methods": {"on_each_member's_sign": {"agree": 2, "disagree": 0}, "on_each_pair's_order": {"agree": 1, "disagree": 0}}, "HSE06 against r²SCAN": {"on_each_member's_sign": {"agree": 2, "disagree": 0}, "on_each_pair's_order": {"agree": 1, "disagree": 0}, "mean_difference": -0.05, "mean_absolute_difference_as_percent_of_the_mean_size": 1.1, "mean_absolute_difference_in_changes_between_members_as_percent_of_their_mean_size": 5.1}, "PBEsol against r²SCAN": {"on_each_member's_sign": {"agree": 2, "disagree": 0}, "on_each_pair's_order": {"agree": 1, "disagree": 0}, "mean_difference": -0.055, "mean_absolute_difference_as_percent_of_the_mean_size": 1.2, "mean_absolute_difference_in_changes_between_members_as_percent_of_their_mean_size": 2.6}}}]}